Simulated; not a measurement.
{"formula": "SrPt", "space_group": "P6_3/mmc", "property": "orbital make-up of the electronic states", "method": {"name": "r²SCAN, with Löwdin's projections of the states", "program": "our DFT code", "known_error": "In our tests on 61 crystals, our DFT code and VASP agreed within 0.05 eV on a centre and 1 point on a share nine times in ten, but another choice of orbitals often changes a share by 10 to 60% of itself, and typically moves a centre by 0.1 eV, or by 0.3 for an early metal's d and 0.7 for a metal's p."}, "notes": ["Our DFT code projects the states on free atoms' orbitals, made orthogonal by Löwdin's method, and our own script averages over energy, so counts and shares are approximate.", "A shell's centre is the mean energy of the middle 80% of its filled states, over all its element's atoms, and its marks are the means around their 10% and 90% points. Its count includes its share of the bonds, so a formally empty shell has one too.", "Energies are from the Fermi level, and states are counted down to −12 eV. A shell may have gaps between its marks, so its centre is a mean and needn't be a level. Weight in a distant band can pull a mark far out, and the centre too.", "Densities of states are of both spins, and are converged to about 5%, except beside narrow peaks and in dips. Those at the Fermi level are averaged over about 0.1 eV, so beside a steep edge they take in its tail.", "The rest of the states lies in shells that aren't named, such as most elements' outer s, or in no orbital, as between the atoms. Most metals' empty p shells aren't projected on, so their neighbours' counts and shares take in part of that weight.", "The empty d shell of Sr is projected on for the shares, and not for the counts.", "The d shell of Sr is wide enough to take in part of the neighbours' states, so its weight at the Fermi level can be too high.", "These states are calculated without spin–orbit coupling, which would split Pt 5d."], "caution": "The crystal's structure or ground state is in some doubt; see the notes after the results.", "structure": {"cell": {"a": 4.847, "c": 5.414}, "sites": [["Sr", "2c", "1/3", "2/3", 0.25], ["Pt", "2a", 0, 0, 0]], "relaxed_in": "r²SCAN", "starting_structure": "a calculated one from the Open Quantum Materials Database"}, "values": {"filled_shells": {"Pt 5d": {"electrons_per_atom": 9.4, "centre_eV": -2.75, "lower_mark_eV": -3.8, "upper_mark_eV": -1.5}}, "states_at_the_fermi_level_per_eV_per_atom": 0.31, "mean_states_per_eV_per_atom_in_ranges_from_the_fermi_level": {"−1.5 to 0 eV": 0.5, "−0.3 to 0 eV": 0.26, "0 to 0.3 eV": 0.33, "0 to 1.5 eV": 0.42}, "shares_at_the_fermi_level_percent": {"Sr 4d": 44, "Pt 5d": 18, "the rest": 38}, "states_at_the_fermi_level_per_eV_per_atom_of_its_element": {"Sr 4d": 0.27, "Pt 5d": 0.11}}, "ground_state": {"method": "r²SCAN", "program": "our DFT code", "energy_above_hull_meV_per_atom": 0, "magnetic_order": "none"}, "notes_on_the_results": {"notes": ["Within 1.5 eV of the Fermi level the density of states, per eV and atom and averaged over about 0.1 eV, is highest (0.96) at −0.95 eV. Within 1.5 eV of the Fermi level it is lowest (0.24) at −0.05 eV.", "The remaining notes are on the crystal's structure and ground state.", "Only estimates put some other structures of this formula higher, so one may still be lower. They rest partly on a stored DFT result in VASP's r²SCAN+D3, shifted by a fit to the scale of our DFT code's r²SCAN, and partly on a structure that a learned potential relaxed, and DFT didn't."]}, "run_times": {"this_property": ["Our DFT code, r²SCAN single point with density of states, 2 runs (4 atoms, 567 k-points, 3,072-point k-mesh for the density of states): 20 s each on 4 vCPUs (AMD EPYC).", "Of these, the runs added for the analysis of the shells (methods run: r²SCAN) used 80 vCPU-seconds.", "Of these, the runs added for the analysis of the Fermi level (methods run: r²SCAN) used 80 vCPU-seconds.", "A calculation may also rest on runs that weren't added for it."]}}